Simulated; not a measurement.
{"formula": "PbInCrCl6", "space_group": "P312", "property": "effective masses", "method": {"name": "r²SCAN+U+rVV10 without spin–orbit coupling or phonons, as the bare bands' conductivity masses, averaged over each edge's carriers at 300 K", "program": "The DFT code and BoltzTraP2 26.3.1"}, "notes": ["A carrier's mass is the harmonic mean over directions.", "The distance to the next band is the least at one k-point, among the states within 0.1 eV of the edge.", "The masses are averaged over magnetic domains.", "The moments are held in their order, which a real crystal may have lost at 300 K. Another order, even of nearly the same energy, can halve or double a heavy mass.", "These masses can depend strongly on the U, and with the same U two codes differed by a quarter in one of our tests. Real carriers in such a crystal may hop as small polarons, which are left out.", "The remaining notes are on the crystal's structure and ground state.", "In our tests on five chlorides and bromides, the gap in r²SCAN with a U was up to 1.5 eV too narrow.", "r²SCAN+U+rVV10 can choose the wrong magnetic order, or give one to a crystal that really has none."], "caution": "Some of these results are doubtful; see the notes after them.", "structure": {"cell": {"a": 6.935, "c": 6.287}, "sites": [["Pb", "1a", 0, 0, 0], ["In", "1d", "1/3", "2/3", 0.5], ["Cr", "1e", "2/3", "1/3", 0], ["Cl", "6l", 0.3883, 0.0588, 0.7776]], "relaxed_in": "r²SCAN+U+rVV10 (U = 1 eV on Cr)", "starting_structure": "a calculated one from the Alexandria database"}, "values": {"electron_mass_mₑ": 3.3, "electron_masses_by_direction_mₑ": {"in the ab plane": 3.4, "along c": 3.2}, "electron_density_of_states_mass_mₑ": 4.5, "effective_density_of_conduction_states_at_300_K_per_cm3": 2.4e+20, "distance_to_the_next_conduction_band_of_its_spin_eV": 0.06, "hole_mass_mₑ": 1.9, "hole_masses_by_direction_mₑ": {"in the ab plane": 1.5, "along c": 3.8}, "hole_density_of_states_mass_mₑ": 1.9, "effective_density_of_valence_states_at_300_K_per_cm3": 6.8e+19, "distance_to_the_next_valence_band_of_its_spin_eV": 0.08}, "ground_state": {"method": "r²SCAN+U+rVV10", "program": "dft", "energy_above_hull_meV_per_atom": 84, "magnetic_order": "antiferromagnetic"}, "notes_on_the_results": {"notes": ["The magnetic cell is twice as large as the crystal's primitive cell. That folds the bands, so the next band can be the same one, brought from another wavevector."], "on_the_method": {"known_error": "We have no test on magnets or on bands as narrow as its electrons', whose masses depend strongly on the functional and the U, and whose real carriers often hop as small polarons."}}, "run_times": {"this_property": ["r²SCAN+U+rVV10 single point with band energies, 6 runs (18 atoms, 96 k-points, spin-polarised): from 39 s (bands at 1 k-point) to 7.7 min (bands at 320 k-points) on 16 vCPUs, summing to 16 min.", "BoltzTraP2, band interpolation and Boltzmann transport (18 atoms, 8 bands, 488 irreducible k-points): 5 s on 4 vCPUs (AMD EPYC).", "Together these used 4.3 vCPU-hours."]}}